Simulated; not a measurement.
{"series": "Loss of Br from MCp2Br as a radical, in the gas", "what_changes": "the central atom, M", "about": "These values are gathered from the members' own records, and the series may have further members that aren't given here. A pair of members is compared in the methods that have both. The methods disagree on it if two put it in opposite orders, each by more than any stated margin, and it's otherwise too close to tell if one is within that margin. Signs are counted likewise. A percentage is null where the mean size is within the margin. Agreement between methods doesn't show that they're right.", "quantities": [{"quantity": "the reaction's enthalpy at 298 K, in kJ/mol", "methods_and_checks": ["Single points, in Gaussian bases, on PBE0-D3(BJ) structures, with shared vibrational and spin–orbit terms. CCSD(T) is in a triple-zeta basis, with MP2's correction to quadruple zeta. A member may never have been made. The check that follows covers only the members that are marked as within it. On 30 measured transition metals' bond enthalpies (nearly all to F, Cl or methyl, and none of them to Zr or Hf), ωB97M-V is off by a mean of 18 kJ/mol (4.8%), and passes the marks that were set beforehand."], "members": [{"member": "ScCp2Br", "note": "ωB97M-V's reaction energy is 25 kJ/mol below CCSD(T)'s 461 (both electronic), so the main value is unsure.", "ωB97M-V": 412.2, "PBE0-D3(BJ)": 418.9, "r²SCAN-D4": 428.7, "ωB97M(2)": 435.9, "CCSD(T)": 437.4}, {"member": "YCp2Br", "note": "The DFT code warned of YCp2 in CCSD(T) (large singles), so that method's value is less sure.", "ωB97M-V": 474.4, "PBE0-D3(BJ)": 469.6, "r²SCAN-D4": 473.4, "ωB97M(2)": 472.0, "CCSD(T)": 477.8}, {"member": "LaCp2Br", "note": "CCSD(T) is unsure for LaCp2, whose T1 diagnostic is 0.070.", "ωB97M-V": 467.1, "PBE0-D3(BJ)": 457.2, "r²SCAN-D4": 459.3, "ωB97M(2)": 465.1, "CCSD(T)": 471.1}], "agreement": {"margin": 4.0, "all methods": {"on_each_member's_sign": {"agree": 3, "disagree": 0}, "on_each_pair's_order": {"agree": 3, "disagree": 0}}, "PBE0-D3(BJ) against ωB97M-V": {"on_each_member's_sign": {"agree": 3, "disagree": 0}, "on_each_pair's_order": {"agree": 3, "disagree": 0}, "mean_difference": -2.67, "mean_absolute_difference_as_percent_of_the_mean_size": 1.6, "mean_absolute_difference_in_changes_between_members_as_percent_of_their_mean_size": 26.7}, "r²SCAN-D4 against ωB97M-V": {"on_each_member's_sign": {"agree": 3, "disagree": 0}, "on_each_pair's_order": {"agree": 3, "disagree": 0}, "mean_difference": 2.57, "mean_absolute_difference_as_percent_of_the_mean_size": 1.9, "mean_absolute_difference_in_changes_between_members_as_percent_of_their_mean_size": 39.1}, "ωB97M(2) against ωB97M-V": {"on_each_member's_sign": {"agree": 3, "disagree": 0}, "on_each_pair's_order": {"agree": 3, "disagree": 0}, "mean_difference": 6.43, "mean_absolute_difference_as_percent_of_the_mean_size": 2.1, "mean_absolute_difference_in_changes_between_members_as_percent_of_their_mean_size": 42.0}, "CCSD(T) against ωB97M-V": {"on_each_member's_sign": {"agree": 3, "disagree": 0}, "on_each_pair's_order": {"agree": 3, "disagree": 0}, "mean_difference": 10.9, "mean_absolute_difference_as_percent_of_the_mean_size": 2.4, "mean_absolute_difference_in_changes_between_members_as_percent_of_their_mean_size": 35.0}}}, {"quantity": "the length of the bond that breaks, in Å", "methods_and_checks": ["Relaxed in PBE0-D3(BJ), in the DFT code. On 33 measured gas-phase bond lengths, PBE0-D3(BJ) is off by a mean of 0.009 Å (0.5%), and passes the marks that were set beforehand."], "members": [{"member": "ScCp2Br", "PBE0-D3(BJ)": 2.529}, {"member": "YCp2Br", "PBE0-D3(BJ)": 2.66}, {"member": "LaCp2Br", "PBE0-D3(BJ)": 2.802}]}]}